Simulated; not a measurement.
{"formula": "La2HfPd9", "space_group": "P4/mmm", "property": "plasma frequency and Fermi velocity", "method": {"name": "r²SCAN", "program": "The DFT code and BoltzTraP2 26.3.1", "known_error": "In our tests on 28 metals, its plasma frequencies missed the measured ones by 13% in the median and were mostly too high, most of all in the magnets Fe and FeSn, at 1.7 and 2.6 times the measured."}, "notes": ["BoltzTraP2 interpolated the bands from 105 irreducible k-points. The sums over the Fermi surface are at 300 K, without spin–orbit coupling. The plasma frequency is Drude's, unscreened. All electrons are taken to have one mean free path λ, which isn't calculated. Correlations that make electrons heavier are left out."], "values": {"plasma_frequency_eV": 3.8, "rms_fermi_velocity_1e5_m_per_s": 6.52, "resistivity_times_mean_free_path_1e-16_ohm_m2": 24.8, "lowest_plasma_frequency_eV": 3.76, "highest_plasma_frequency_eV": 3.87, "resistivity_times_mean_free_path_along_best_axis_1e-16_ohm_m2": 23.3, "resistivity_times_mean_free_path_along_worst_axis_1e-16_ohm_m2": 28.5}, "structure": {"cell": {"a": 4.126, "c": 12.395}, "sites": [["La", "2g", 0, 0, 0.3297], ["Hf", "1a", 0, 0, 0], ["Pd", "1c", 0.5, 0.5, 0], ["Pd", "2e", 0, 0.5, 0.5], ["Pd", "2h", 0.5, 0.5, 0.3256], ["Pd", "4i", 0, 0.5, 0.1513]], "relaxed_in": "r²SCAN", "starting_structure": "a calculated one from the Alexandria database"}, "ground_state": {"method": "r²SCAN", "program": "dft", "energy_above_hull_meV_per_atom": 6, "magnetic_order": "none"}, "notes_on_the_results": {"notes": ["The plasma frequency is 3.76 eV in the ab plane and 3.87 along c, with a root mean square of 3.80. On their own k-mesh, these sums have 0.23 states per eV and atom at the Fermi level.", "The resistivity times λ is 23.3 × 10⁻¹⁶ Ω m² in the ab plane and 28.5 along c, with a harmonic mean of 24.8."]}, "run_times": {"this_property": ["r²SCAN single point with band energies (12 atoms, 196 k-points, bands at 50 k-points): 28 s on 4 vCPUs (AMD EPYC).", "r²SCAN single point with band energies, 2 runs (12 atoms, 196 k-points): 13 s (bands at 105 k-points) and 28 s (bands at 320 k-points) on 16 vCPUs (AMD EPYC).", "BoltzTraP2, band interpolation and Boltzmann transport, 2 runs (12 atoms, 3 bands): 8 s (50 irreducible k-points) and 8 s (105 irreducible k-points) on 4 vCPUs (AMD EPYC).", "Together these used 14 vCPU-minutes."]}}